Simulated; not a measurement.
{"formula": "V2O5", "space_group": "Cc", "property": "point defect", "of": {"defect": "C on O's site", "site": ["O", "4a", 0.3906, 0.245, 0.6119]}, "method": {"name": "HSE06 supercell at one k-point, with the atoms held where r²SCAN left them after a search in PBEsol, and corrected for its size", "program": "VASP 6.6.1, with our DFT code for the band gap and the permittivities, and pydefect 0.10.1 for the correction"}, "notes": ["In such a compound of V, HSE06's gap may be too wide as well as too narrow, and the levels' depths err with it.", "The remaining notes are on the crystal's structure and ground state.", "The gap in r²SCAN is typically 20 to 30% too narrow, by our tests."], "caution": "Some of these results are doubtful; see the notes after them.", "values": {"host_band_gap_eV": 2.98, "stable_charges": null, "transition_levels": [{"charges": "+4/+3", "above_valence_band_eV": 1.58, "below_conduction_band_eV": 1.39}, {"charges": "+3/+2", "above_valence_band_eV": null, "below_conduction_band_eV": null}, {"charges": "+2/+1", "above_valence_band_eV": null, "below_conduction_band_eV": null}, {"charges": "+1/0", "above_valence_band_eV": null, "below_conduction_band_eV": null}]}, "structure": {"cell": {"a": 7.603, "b": 7.31, "c": 7.568, "beta": 116.41}, "sites": [["V", "4a", 0, 0.1266, 0], ["V", "4a", 0.2024, 0.2708, 0.7061], ["O", "4a", 0.1191, 0.2632, 0.9038], ["O", "4a", 0.1623, -0.0197, 0.1732], ["O", "4a", 0.3306, 0.5039, 0.3222], ["O", "4a", 0.3906, 0.245, 0.6119], ["O", "4a", 0.5167, 0.1575, 0.0203]], "relaxed_in": "r²SCAN", "starting_structure": "a calculated one from the Open Quantum Materials Database"}, "ground_state": {"method": "r²SCAN", "program": "our DFT code", "energy_above_hull_meV_per_atom": 15, "magnetic_order": "none"}, "notes_on_the_results": {"notes": ["Charges from +4 to −2 were calculated, in a supercell of 70 atoms whose images lie 10.5 Å apart. There, at one mean-value k-point, away from Γ, VASP relaxed 25 defect structures with PBEsol, and then, with r²SCAN, the best at each charge that the defect held. A relaxation stops, often at its first step in the second functional, once it is predicted to gain under 4 meV more in the first or 8 meV in the second, and that gain is counted. One that runs out of steps may have up to 50 meV left. The size correction (after Kumagai and Oba) uses a static permittivity of 16 to 34 by axis. Of three sites it is on the one that is lowest at a charge of −2, by 0.24 and 0.59 eV in PBEsol. Its other charges were started only there, and on another site its levels may differ. Of the five sites that O has, only three were calculated.", "VASP then ran HSE06 on two of the defect's structures and on the perfect cell, with the atoms held. Those are the states that were stable in r²SCAN or might become so, and the hybrid hasn't tested any other charge. The valence-band top is the perfect cell's highest level, moved by r²SCAN's step from its k-point to the true top, and the gap of 3.0 eV is HSE06's by our DFT code.", "As the Fermi level rises through the gap, the defect's charge seems to go from +4 to +3, then +2, then +1, then 0. (+4/+3) lies 1.58 eV above the valence-band top and 1.39 eV below the conduction-band bottom. (+3/+2) isn't settled: at a charge of +2, a further electron may well be held like the one before it, but this method can't show by how much. (+2/+1) isn't settled: at a charge of +2, a further electron may well be held like the one before it, but this method can't show by how much. (+1/0) isn't settled: at a charge of +1, a further electron may well be held like the one before it, but this method can't show by how much. It isn't known whether the defect can turn negative.", "Counting from the valence-band top, the study from r²SCAN's energies, in the same gap, has (+4/+3) at 2.19 eV; (+3/+2) not settled; (+2/+1) not settled; (+1/0) not settled. That study's energy at a charge of +3 isn't plain r²SCAN's, whose self-interaction tends to spread a carrier. The trapped electron's energy is taken from its orbital, as calculated in the same structure without that carrier. Not all of that study's levels are settled.", "At a charge of +3, with one unpaired electron and 72% of the atoms' spin on one V, it has 1 O at 1.13 Å, where O had 2 V at 1.71 to 1.87 Å (of which 2 V are now 2.20 to 3.35 Å away), and lies 1.5 Å off the site, and one V atom has moved 1.0 Å away from the defect's site. At a charge of +4, it has 1 O at 1.12 Å, where O had 2 V at 1.71 to 1.87 Å (of which 2 V are now 2.19 to 3.36 Å away), and lies 1.5 Å off the site, and one V atom has moved 1.0 Å away from the defect's site.", "At a charge of +3, HSE06 leaves a force of 2.6 eV/Å, net of any in the perfect cell, on an atom, so that state might gain up to some tenths of an eV by relaxing. With self-interaction taken out, the study in r²SCAN traps an electron 0.78 eV from the conduction-band bottom, at a charge of +3. Methods can differ by half an eV or more on such a carrier, even on one structure.", "No charge more positive than +4 was calculated, though it may reach one, so a level may be missing. Only the nearest neighbours are listed, so longer bonds may be left out.", "The remaining notes are on the crystal's structure and ground state.", "The crystal lies 15 meV per atom above another structure of this formula, one from our own calculations in space group P4/n."], "on_the_method": {"known_error": "Only two deep acceptors' levels were checked, which were 0.06 and 0.13 eV deeper than measured."}}, "run_times": {"this_property": ["Our DFT code, r²SCAN single point (14 atoms, 63 k-points): 11 s on 4 vCPUs (AMD EPYC).", "Our DFT code, HSE06 single point with band energies (14 atoms, 63 k-points, bands at 2 k-points): 73 s on 16 vCPUs (AMD EPYC).", "Our DFT code, r²SCAN single point with band energies (14 atoms, 96 k-points, bands at 4 k-points): 15 s on 4 vCPUs (AMD EPYC).", "Our DFT code, r²SCAN DFPT Γ-point phonons, permittivity and Born charges with their ground state (14 atoms, 100 k-points, further k-points of its own for the field's response): 50 s on 16 vCPUs (AMD EPYC).", "pydefect, finite-size charge corrections, 38 runs: 2 to 6 s each on 4 vCPUs, summing to 1.8 min.", "Its runs, timed or not, include those on the perfect crystal, and the semilocal search for the defect's structures."]}}